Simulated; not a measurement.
{"step": "N2* → 2 N*", "face": "Ru(10-11)", "about": "Part of a network of reactions for the thermal atomic layer deposition of Ru on itself. The slab was cut from the crystal at rev-vdW-DF2's lattice (a = 2.711, c = 4.276 Å), and is 6.5 Å thick, with its lowest 50% of atoms held. In rev-vdW-DF2 its surface energy is 10% above that of the lowest face that was tried, (0001). In rev-vdW-DF2's tests of this slab with Cl, CO and an adatom, a finer k-mesh than the energies' moved an energy of adsorption by up to 0.02 eV (1.0%), a wider cell (where the site was the same) by 0.008 eV (0.4%), and more held layers by 0.09 eV (4.8%), where the percentages are of those energies' mean size.", "method": "Plane-wave PAW DFT in our DFT code. rev-vdW-DF2 made the structures and vibrations, from starts that learned potentials proposed, and r²SCAN+rVV10, optB88-vdW and RPBE are single points on those structures. optB88-vdW is close kin to rev-vdW-DF2, so their agreement shows little, and RPBE has no dispersion, so it binds large fragments too weakly. A star marks what is adsorbed. Each fragment is alone in its cell on a clean face, where a film that grows is crowded and rough. Energies are electronic, with no zero-point energy unless they say so. The slab is Ru56, with its lowest 28 atoms held, in a cell of 0.93 nm² by 22.5 Å, with a dipole correction. Its k-mesh is 2×2 shifted for structures and 3×3 for energies, which are extrapolated from a Gaussian smearing of 0.2 eV. Each energy had a search for lower electronic states. rev-vdW-DF2's also tested for a magnet, and the other methods have spin only where it found one. Wavenumbers are with the slab held still, so by the reduced mass the stretch of a bond to one of its atoms is too low, by up to about half where that atom is much the lighter. Reactants and products are each at their lowest found, and apart, from runs that aren't among those timed here. Free molecules and solids were relaxed in rev-vdW-DF2 too, in cells and meshes of their own, and each method has one cutoff for them and the slab. Atoms count as bonded within 1.22 times the sum of their covalent radii plus 0.1 Å, and hollows of different stacking aren't told apart.", "search": "The learned potential PET-MAD began 18 scans and 40 guesses with the bonds half made, and refined the lowest, which it also tried at 24 other places. Another learned potential climbed from 32 copies of the lowest tops. DFT tried 2 of the lowest paths, and a lower one may exist. Moves between sites and conformers are taken to be faster than the step. One calculator jumped between all these structures, which is the likely cause of any warning on its trajectory's energy.", "known_errors": ["Against 15 barriers of small molecules on Ru, Rh, Ir and NiAl, derived from measurements (three are those of functionals that match molecular beams, one of them RPBE), the mean absolute error was 0.41 eV (46% of the mean size) in rev-vdW-DF2, 0.50 (55%) in r²SCAN+rVV10, 0.35 (39%) in optB88-vdW and 0.16 (18%) in RPBE. On average rev-vdW-DF2 put the 7 from the gas 0.56 eV (77%) too low, the 5 splittings on the surface 0.29 eV (31%) too low and the 3 recombinations 0.28 eV (22%) too high. In rev-vdW-DF2, 29 differences between them of over 0.2 eV (0.87 on average) were 58% off, and 86% had the right sign. So rev-vdW-DF2 missed our pass mark (0.2 eV and 25%, with differences under 50% off and 85% right in sign). RPBE met it. Trends between faces are barely tested. No measured case had a halogen, a precursor or a large ligand, or was on Mo or a silicide.", "A random 162 steps were searched again on PET-MAD alone, about three times as hard and from another seed. In rev-vdW-DF2 its top was over 0.1 eV lower (about 14% of a typical barrier) in 24, and that much higher in 11. Only 10 of the lower ones were converged saddles that lead to the products, and those were at most 0.5 eV lower.", "As a test of the program alone, VASP made r²SCAN+rVV10 single points on the same structures for 1099 steps of smaller fragments without spin. Its barriers differed from our DFT code's by a mean 0.004 eV (0.6% of their mean size), and by at most 0.03."], "outcome": "The top is a saddle that was converged on DFT's forces, with a negative curvature along its mode. DFT relaxations from its two sides gave the structures before and after it. Those could stop at 0.05 eV/Å, so either may be a shelf and no true minimum.", "top_above_the_reactants_eV": {"rev-vdW-DF2": 0.86, "r²SCAN+rVV10": 0.9, "optB88-vdW": 0.85, "RPBE": 0.86, "range": "0.05 eV, 6% of their mean size (0.05 eV without RPBE)"}, "top_above_the_free_molecule_eV": {"rev-vdW-DF2": -0.08, "r²SCAN+rVV10": -0.16, "optB88-vdW": 0.02, "RPBE": 0.78, "range": "0.94 eV, 362% of their mean size (0.18 eV without RPBE)", "signs": "differ, but only by RPBE's"}, "reaction_energy_eV": {"rev-vdW-DF2": -1.42, "r²SCAN+rVV10": -1.56, "optB88-vdW": -1.35, "RPBE": -1.31, "range": "0.25 eV, 18% of their mean size (0.21 eV without RPBE)", "signs": "agree"}, "rates": {"about": "By transition-state theory, at kT/h over the highest in free energy of the top and the two sides, with no tunnelling, diffusion or count of equivalent paths. Where two fragments meet, a constant is per site, and is to be multiplied by both coverages. The adsorbate's atoms vibrate harmonically on a rigid slab, with imaginary modes and those under 50 cm⁻¹ raised to that, which understates the entropy of what is loosely bound.", "°C": [200, 300, 400], "forward": {"rev-vdW-DF2_zero_point_change_to_the_top_eV": -0.05, "rev-vdW-DF2_prefactor_over_the_top_at_300_°C_per_s": "8.2e+12", "log10_rate_constant_per_s": {"rev-vdW-DF2": [4.3, 5.8, 6.9], "r²SCAN+rVV10": [3.8, 5.4, 6.6], "optB88-vdW": [4.4, 5.9, 7.0], "RPBE": [4.2, 5.8, 6.9], "range": [0.6, 0.5, 0.4], "range_without_RPBE": [0.6, 0.5, 0.4]}}, "backward": {"rev-vdW-DF2_zero_point_change_to_the_top_eV": 0.0, "rev-vdW-DF2_prefactor_over_the_top_at_300_°C_per_s": "5.6e+12", "log10_rate_constant_per_s": {"rev-vdW-DF2": [-11.5, -7.3, -4.3], "r²SCAN+rVV10": [-13.5, -8.9, -5.7], "optB88-vdW": [-10.6, -6.5, -3.7], "RPBE": [-10.4, -6.3, -3.5], "range": [3.1, 2.6, 2.2], "range_without_RPBE": [2.9, 2.4, 2.0]}}, "from_the_gas": {"about": "Of an ideal gas that is trapped at every collision, and then either leaves or takes this step, on 15 sites a nm².", "collisions_per_site_and_s_at_10_Pa": [15000.0, 14000.0, 13000.0], "log10_chance_per_collision": {"rev-vdW-DF2": [-2.6, -2.7, -2.8], "r²SCAN+rVV10": [-1.7, -2.0, -2.2], "optB88-vdW": [-3.7, -3.6, -3.6], "RPBE": [-11.7, -10.3, -9.2], "range": [10.0, 8.3, 7.0], "range_without_RPBE": [2.0, 1.6, 1.4]}}}, "in_rev-vdW-DF2": {"apart": {"N2*": "N to 2 Ru (×2)", "N*": "N to 4 Ru"}, "along_the_path": {"before": {"eV_against_the_top_on_the_structures_mesh": -0.87, "parting_N1–N2_Å": 1.28, "bonded": "N to 2 Ru (×2)"}, "top": {"eV_against_the_top_on_the_structures_mesh": 0.0, "parting_N1–N2_Å": 1.83, "bonded": "N to 2 Ru (×2)"}, "after": {"eV_against_the_top_on_the_structures_mesh": -1.75, "parting_N1–N2_Å": 4.08, "bonded": "N to 3 Ru (×2)"}}, "at_the_top": {"bonds_to_the_slab_Å": {"N1–Ru(s)": [1.9, 1.9], "N2–Ru(s)": [1.91, 1.91]}, "own_bonds_Å": {"N1–N2": 1.83}, "bader_charge_e": -1.25, "bader_charges_e": {"N1": -0.62, "N2": -0.63}, "work_function_eV": {"clean": 5.2, "with_it": 5.44}, "d_band_centre_of_the_bonded_atoms_when_clean_eV": -1.38, "largest_move_of_a_slab_atom_Å": 0.12, "wavenumbers_cm-1": "573i 203 459 470 503 536", "structure_Å": "N1 0.00 0.00 1.22; N2 1.82 0.00 1.05; Ru(s) -0.54 1.42 0.09; Ru(s) -0.55 -1.42 0.09; Ru(s) 2.11 1.42 -0.19; Ru(s) 2.11 -1.42 -0.19"}}, "notes": ["No barrier was sought between the gas and its adsorbed state."], "run_times": ["a search for a fragment's poses with the learned potential PET-MAD (58 atoms): 84 s on 16 vCPUs (AMD EPYC).", "a search for a step's saddles with the learned potential PET-MAD (58 atoms): 348 s on 16 vCPUs (Intel Xeon).", "rev-vdW-DF2 search for a saddle and its ends in our DFT code, with the learned potential PET-MAD choosing the steps (58 atoms): 608 s on 16 vCPUs (Intel Xeon).", "rev-vdW-DF2 relaxation of a slab in our DFT code (56 atoms): 27 s on 16 vCPUs (AMD EPYC).", "rev-vdW-DF2 single point on a slab in our DFT code, with a search for lower electronic states, 3 runs (56 to 58 atoms): 19 to 471 s each on 16 vCPUs (AMD EPYC, Intel Xeon).", "r²SCAN+rVV10 single point on a slab in our DFT code, with a search for lower electronic states, 2 runs (56 to 58 atoms): 134 to 252 s each on 16 vCPUs (AMD EPYC, Intel Xeon).", "optB88-vdW single point on a slab in our DFT code, with a search for lower electronic states, 2 runs (56 to 58 atoms): 35 to 45 s each on 16 vCPUs (AMD EPYC).", "RPBE single point on a slab in our DFT code, with a search for lower electronic states, 2 runs (56 to 58 atoms): 49 to 65 s each on 16 vCPUs (Intel Xeon).", "searches for saddles and their ends with a learned potential, and not DFT (58 atoms): 16 s on one shared H100.", "rev-vdW-DF2 force constants of an adsorbate by finite differences in our DFT code (58 atoms): 125 s on 16 vCPUs (AMD EPYC)."]}